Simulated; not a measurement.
{"formula": "ScSb", "space_group": "Fm-3m", "property": "Seebeck coefficient against doping and temperature", "of": {"carriers": "holes"}, "method": {"name": "Boltzmann equation at a constant relaxation time, on r²SCAN's bands with spin–orbit coupling and without rVV10", "program": "The DFT code and BoltzTraP2 26.3.1", "known_error": "In our tests on six undoped semimetals at 300 K, it had the wrong sign in four, and missed the measured coefficients by 9 to 177 μV/K. In later tests with the DFT code on ScAs and WSi₂, whose bands overlap by over 1 eV, it had the right signs, and missed their small coefficients by up to 7 μV/K. Our only test on a doped crystal whose bands overlap by over 0.1 eV in r²SCAN was Cu₃SbSe₄, which is really a semiconductor, and there it missed measured coefficients by up to 340 μV/K."}, "notes": ["Each mass is that of one parabolic band with as many holes and the same conductivity or Seebeck coefficient. Those are of the holes alone, and count the undoped crystal's own among them.", "While one sign of carrier conducts, the coefficient depends on how the relaxation time changes with energy, and not on its length. The second set of values has scattering in proportion to the density of states, which in doped crystals missed measurements by more, nearly always falling short, and sometimes had the wrong sign. Among undoped semimetals it had the measured sign in CoSi, NbP, NbAs, TaAs and ScAs, but on r²SCAN's bands not in Fe₂VAl.", "Doping only moves the Fermi level in the static crystal's bands, which is crude at 10²¹ per cm³. Phonon drag and polarons are left out, and whether the crystal can be so doped or so heated isn't calculated."], "caution": "Some of these results are doubtful; see the notes after them.", "values": {"net_doping_per_cm3": [1e+18, 1e+19, 1e+20, 1e+21], "seebeck_coefficient_microvolt_per_K": {"300 K": [-5, -5, -5, -1], "600 K": [-10, -10, -9, -2], "900 K": [-14, -13, -13, -1]}, "seebeck_coefficient_with_scattering_by_density_of_states_microvolt_per_K": {"300 K": [0, 0, 0, 0], "600 K": [0, 0, 0, 0], "900 K": [1, 1, 1, 0]}, "conductivity_over_relaxation_time_1e18_per_ohm_m_s": {"300 K": [140, 140, 140, 130], "600 K": [140, 140, 140, 130], "900 K": [150, 150, 140, 140]}, "undoped_seebeck_coefficient_microvolt_per_K": {"300 K": -5, "600 K": -10, "900 K": -14}, "undoped_seebeck_coefficient_with_scattering_by_density_of_states_microvolt_per_K": {"300 K": 0, "600 K": 0, "900 K": 1}, "undoped_conductivity_over_relaxation_time_1e18_per_ohm_m_s": {"300 K": 140, "600 K": 140, "900 K": 150}, "undoped_carriers_of_each_sign_per_cm3": {"300 K": 7.6e+20, "600 K": 7.8e+20, "900 K": 8.2e+20}, "fermi_level_below_the_valence_band_top_eV": {"300 K": [0.85, 0.85, 0.87, 1.03], "600 K": [0.85, 0.85, 0.87, 1.03], "900 K": [0.86, 0.86, 0.87, 1.03]}, "conductivity_mass_in_electron_masses": {"300 K": [0.31, 0.31, 0.32, 0.37], "600 K": [0.32, 0.32, 0.32, 0.37], "900 K": [0.33, 0.33, 0.33, 0.38]}, "seebeck_mass_in_electron_masses": {"300 K": [0.43, 0.43, 0.43, 0.51], "600 K": [0.43, 0.43, 0.44, 0.52], "900 K": [0.44, 0.44, 0.45, 0.53]}, "overlap_of_these_bands_eV": 1.28}, "structure": {"cell": {"a": 5.859}, "sites": [["Sc", "4a", 0, 0, 0], ["Sb", "4b", 0.5, 0.5, 0.5]], "relaxed_in": "r²SCAN+rVV10", "starting_structure": "a measured one from the Crystallography Open Database"}, "ground_state": {"method": "r²SCAN+rVV10", "program": "dft", "energy_above_hull_meV_per_atom": 0, "magnetic_order": "none"}, "notes_on_the_results": {"notes": ["The undoped crystal's own electrons and holes change the coefficient by 10 μV/K or more up to 10²¹ per cm³ at 300 K, up to 10²¹ at 600 K and up to 10²¹ at 900 K, and the second set's often at heavier doping and lower temperature too. Those values, of which some even have their sign reversed, hang on the overlap, and on giving electrons and holes the same relaxation time. r²SCAN can close a real gap. HSE06 gives these bands no gap.", "The bands have an overlap of 1.28 eV, against an overlap of 1.28 eV without spin–orbit coupling. A narrow gap or an overlap can change much with the method, and these results with it.", "Within 0.3 eV of their top, the valence bands have maxima at Γ (one valley, shared by 2 bands).", "BoltzTraP2 interpolated the bands from 616 k-points that symmetry leaves distinct, and misses further points in and around the overlap by about 1 meV.", "If the real crystal has a gap, even HSE06 may leave it too narrow or closed, since the structure was relaxed without one, which can move the bonds that set it.", "The undoped values hang on the overlap, and the coefficient above all on the assumption that electrons and holes have the same relaxation time. At 900 K the two sets disagree even in its sign, so the bands alone don't settle it.", "No doping that was calculated gives the coefficient the carriers' own sign, so they have no power factor."]}, "run_times": {"this_property": ["r²SCAN single point, 2 runs (2 atoms): 5 s (6×6×6 k-mesh) and 6 s (16×16×16 k-mesh) on 4 vCPUs (AMD EPYC).", "r²SCAN single point with band energies (2 atoms, 1,024 k-points, bands at 145 k-points): 5 s on 4 vCPUs (AMD EPYC).", "r²SCAN+SOC single point with band energies, 4 runs (2 atoms, 1,024 k-points): from 8 s (bands at 35 k-points) to 17 s (bands at 241 k-points) on 4 vCPUs (AMD EPYC), summing to 52 s.", "BoltzTraP2, band interpolation and Boltzmann transport (2 atoms, 8 bands, 616 irreducible k-points): 42 s on 4 vCPUs (AMD EPYC).", "BoltzTraP2, band interpolation and search for valleys (2 atoms, 8 bands, 616 irreducible k-points): 53 s on 4 vCPUs (AMD EPYC).", "Together these used 11 vCPU-minutes."]}}